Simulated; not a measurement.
{"formula": "Ba3Bi2MnO9", "space_group": "P-3m1", "property": "altermagnetism and spin splitting", "method": {"name": "r²SCAN+U (U = 1.7 eV on Mn)", "program": "dft", "known_error": "Its classing of a given order agreed with a second analysis for all 137 antiferromagnets in our tests, so it is as sure as the calculated order and structure."}, "notes": ["These values belong to the calculated collinear order, which may well not be the real one, and another order would have others.", "The values leave out spin–orbit coupling.", "The remaining notes are on the crystal's structure and ground state.", "A non-collinear magnetic order, of which none was calculated, may be lower.", "r²SCAN+U can choose the wrong magnetic order, or give one to a crystal that really has none."], "caution": "The crystal's structure or ground state is in some doubt; see the notes after the results.", "values": {"is_altermagnet": false, "largest_spin_moment_within_a_sphere_μB": 3.26}, "structure": {"cell": {"a": 5.937, "c": 7.298}, "sites": [["Ba", "1a", 0, 0, 0], ["Ba", "2d", "1/3", "2/3", 0.3387], ["Bi", "2d", "1/3", "2/3", 0.8199], ["Mn", "1b", 0, 0, 0.5], ["O", "3e", 0.5, 0, 0], ["O", "6i", 0.1584, 0.8416, 0.6577]], "relaxed_in": "r²SCAN+U (U = 1.7 eV on Mn)", "starting_structure": "a calculated one from the Open Quantum Materials Database"}, "ground_state": {"method": "r²SCAN+U", "program": "dft", "energy_above_hull_meV_per_atom": 41, "magnetic_order": "antiferromagnetic"}, "notes_on_the_results": {"notes": ["In the calculated order, spins are opposed in 2/3 of the Mn–Mn pairs at 5.94 Å and in all at 7.30 Å. The real crystal's pattern can be another.", "It isn't an altermagnet, since a translation takes one spin's atoms to the other's, which makes the two spins' bands the same at every k-point. None of the orders that were searched is one.", "The remaining notes are on the crystal's structure and ground state.", "In its magnetic order, a distortion strains the crystal by up to 0.3% and shifts atoms by up to 0.03 Å, which is averaged out in the structure that is given.", "The crystal comes out as a metal with its U, which suits insulators: a U favours moments, and an order of charges or orbitals that would open a gap can be missed."]}}